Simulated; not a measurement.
{"formula": "MnCo4Ga5", "space_group": "P4/mmm", "property": "shifts of the vibrations at Γ with pressure", "method": {"name": "harmonic modes at Γ, from force constants by displacements in r²SCAN, in cells with 2% less and more volume, with the shape and atoms relaxed, in the same magnetic order", "program": "The DFT code, with our own scripts for the modes and their slopes", "known_error": "In our only test on a metal, Sb, the slope was nearly twice the measured one, while in 14 insulators without moments, half of 62 measured slopes, all under 10 cm⁻¹ per GPa, were met within 0.4."}, "notes": ["A Grüneisen parameter is −d ln ν/d ln V, and a slope is that times the frequency over the bulk modulus, both at zero pressure and 0 K.", "In our tests, two codes' Grüneisen parameters differed by up to 0.15 for lines above 170 cm⁻¹, and mostly by up to 0.4 for those from 90 to 150, and none under 90 was compared. For a line near 90 cm⁻¹ that pressure softens fast, they were −5.9 and −4.4.", "In our tests on 20 non-magnetic metals in r²SCAN, 1.5 times the k-points along each axis changed the highest line's Grüneisen parameter by 3% or less in 18, and by 10 and 14% in the other two.", "The k-points can move a metal's low modes far: in our tests a denser mesh raised one by half in one metal, and made a large imaginary one real in another.", "The remaining notes are on the crystal's structure and ground state.", "r²SCAN puts the magnetic metals Cr, Fe and Co too low in energy beside many of their compounds, so one that has been made can seem unstable, most of all where that element is among its competing phases.", "r²SCAN can give a metal moments that are too large, or that the real one lacks, and can choose the wrong order."], "caution": "Some of these results are doubtful; see the notes after them.", "values": {"highest_mode_slope_cm-1_per_GPa": 2.7, "highest_mode_gruneisen_parameter": 1.61, "least_gruneisen_parameter_of_modes_from_50_cm-1": 1.6, "modes": [{"frequency_cm-1": 74, "symmetry": "Eg", "allowed_in": "Raman", "gruneisen_parameter": 2.4, "slope_cm-1_per_GPa": 1.2, "kinetic_energy_and_motion": "Ga 56%, Co 44%"}, {"frequency_cm-1": 80, "symmetry": "Eu", "allowed_in": "infrared", "gruneisen_parameter": 2.0, "slope_cm-1_per_GPa": 1.1, "kinetic_energy_and_motion": "Ga 52%, Co 30%, Mn 18%"}, {"frequency_cm-1": 109, "symmetry": "A1g", "allowed_in": "Raman", "gruneisen_parameter": 2.1, "slope_cm-1_per_GPa": 1.5, "kinetic_energy_and_motion": "Ga 55%, Co 45%"}, {"frequency_cm-1": 128, "symmetry": "A2u", "allowed_in": "infrared", "gruneisen_parameter": 1.6, "slope_cm-1_per_GPa": 1.3, "kinetic_energy_and_motion": "Ga 50%, Co 27%, Mn 23%"}, {"frequency_cm-1": 138, "symmetry": "Eg", "allowed_in": "Raman", "gruneisen_parameter": 2.3, "slope_cm-1_per_GPa": 2.1, "kinetic_energy_and_motion": "Ga 56%, Co 44%"}, {"frequency_cm-1": 145, "symmetry": "Eu", "allowed_in": "infrared", "gruneisen_parameter": 2.3, "slope_cm-1_per_GPa": 2.1, "kinetic_energy_and_motion": "Ga 42%, Mn 31%, Co 27%"}, {"frequency_cm-1": 185, "symmetry": "Eu", "allowed_in": "infrared", "gruneisen_parameter": 2.38, "slope_cm-1_per_GPa": 2.9, "kinetic_energy_and_motion": "Ga 60%, Mn 28%"}, {"frequency_cm-1": 194, "symmetry": "Eg", "allowed_in": "Raman", "gruneisen_parameter": 2.07, "slope_cm-1_per_GPa": 2.6, "kinetic_energy_and_motion": "Co 56%, Ga 44%"}, {"frequency_cm-1": 209, "symmetry": "A1g", "allowed_in": "Raman", "gruneisen_parameter": 1.64, "slope_cm-1_per_GPa": 2.2, "kinetic_energy_and_motion": "Ga 64%, Co 36%"}, {"frequency_cm-1": 210, "symmetry": "A2u", "allowed_in": "infrared", "gruneisen_parameter": 1.87, "slope_cm-1_per_GPa": 2.6, "kinetic_energy_and_motion": "Co 46%, Mn 28%, Ga 26%"}, {"frequency_cm-1": 221, "symmetry": "Eu", "allowed_in": "infrared", "gruneisen_parameter": 2.12, "slope_cm-1_per_GPa": 3.1, "kinetic_energy_and_motion": "Ga 47%, Co 41%"}, {"frequency_cm-1": 229, "symmetry": "Eg", "allowed_in": "Raman", "gruneisen_parameter": 1.99, "slope_cm-1_per_GPa": 3.0, "kinetic_energy_and_motion": "Co 56%, Ga 44%"}, {"frequency_cm-1": 239, "symmetry": "A2u", "allowed_in": "infrared", "gruneisen_parameter": 2.12, "slope_cm-1_per_GPa": 3.3, "kinetic_energy_and_motion": "Ga 46%, Co 44%"}, {"frequency_cm-1": 240, "symmetry": "Eu", "allowed_in": "infrared", "gruneisen_parameter": 1.96, "slope_cm-1_per_GPa": 3.1, "kinetic_energy_and_motion": "Co 53%, Ga 45%"}, {"frequency_cm-1": 242, "symmetry": "A1g", "allowed_in": "Raman", "gruneisen_parameter": 1.93, "slope_cm-1_per_GPa": 3.1, "kinetic_energy_and_motion": "Co 67%, Ga 33%"}, {"frequency_cm-1": 255, "symmetry": "A2u", "allowed_in": "infrared", "gruneisen_parameter": 1.95, "slope_cm-1_per_GPa": 3.3, "kinetic_energy_and_motion": "Ga 66%, Mn 29%"}, {"frequency_cm-1": 258, "symmetry": "A2u", "allowed_in": "infrared", "gruneisen_parameter": 1.67, "slope_cm-1_per_GPa": 2.8, "kinetic_energy_and_motion": "Ga 57%, Co 42%"}, {"frequency_cm-1": 259, "symmetry": "A1g", "allowed_in": "Raman", "gruneisen_parameter": 1.61, "slope_cm-1_per_GPa": 2.7, "kinetic_energy_and_motion": "Co 52%, Ga 48%"}], "bulk_modulus_GPa": 153, "percent_change_of_axes_for_1_percent_of_volume": {"a": 0.35, "c": 0.31}}, "structure": {"cell": {"a": 2.888, "c": 14.476}, "sites": [["Mn", "1a", 0, 0, 0], ["Co", "2g", 0, 0, 0.2092], ["Co", "2g", 0, 0, 0.4034], ["Ga", "1d", 0.5, 0.5, 0.5], ["Ga", "2h", 0.5, 0.5, 0.1142], ["Ga", "2h", 0.5, 0.5, 0.3069]], "relaxed_in": "r²SCAN", "starting_structure": "a calculated one from the Alexandria database"}, "ground_state": {"method": "r²SCAN", "program": "dft", "energy_above_hull_meV_per_atom": 33, "magnetic_order": "antiferromagnetic"}, "notes_on_the_results": {"notes": ["If it's really a metal, free electrons largely hide the infrared lines.", "A separate calculation of its harmonic spectrum, by frozen waves, found no imaginary mode at its own wavevectors."]}, "run_times": {"this_property": ["r²SCAN relaxation in a fixed cell, 7 runs (20 atoms, 392 k-points, spin-polarised, 3 steps): 47 to 80 s each on 16 vCPUs (AMD EPYC), summing to 6.8 min.", "r²SCAN finite-difference Γ-point phonons with their ground state, 3 runs (20 atoms, 392 k-points, spin-polarised): 60 to 76 min each on 16 vCPUs (Intel Xeon), summing to 3.4 h.", "Together these used 55 vCPU-hours."]}}